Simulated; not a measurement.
{"material": "amorphous SiO₂/largely crystalline HfO₂ with an oxide layer of 75% Gd and 25% V", "family": "dipole layers between amorphous silica and largely crystalline hafnia", "design": {"dopant": "V", "codopant": "Gd", "share": 75}, "added_cations_1e14_per_cm2": {"Gd": 5.44, "V": 1.81}, "method": "Learned potentials made this structure. NEP89 quenched the two films, and PET-MAD relaxed them, and then, with every mass set to 25 u, melted the middle of the stack at 5000 K, held it at 3200 K for 4.5 ps, cooled it to 1400 K in 9 ps and then to 100 K, and relaxed it. r²SCAN in VASP at 420 eV (PAW, Γ point, dipole correction) then relaxed it for up to 12 steps, towards 0.12 eV/Å. Atoms tagged 0 stayed where the potentials put them, and those tagged 2 moved as one body. A threshold shift is the vacuum step of a blank, which is the same stack with a layer of HfO₂, less this stack's. The learned potential is poor for open 4f shells, so it melted Y in place of Gd, and only the DFT relaxation tells the two apart. There Gd is trivalent, with its 4f electrons held in the core, so their levels are left out of the gap. Our DFT code has no PAW file of Eu, Gd or Yb with 4f in the core, so VASP calculated these cells. The undoped ones are our DFT code's.", "check_against_measurements": "This method missed its check: for six elements, differences between mean shifts were 0.32 V off, where 0.25 was allowed and predicting no change gives 0.44. That supports a large change's direction, and not its size. The other quantities are unchecked. Measured with Gd alone, in other stacks: about −0.35 V from a cap of unknown dose, though +0.11 V without the gate's silicon overlayer (Caraveo-Frescas et al., Applied Physics Letters, 2012). No measured shift was compared for V.", "limits": "There is no silicon channel, gate metal or fixed charge, and the layer was put at the interface by hand. The potentials have no explicit long-range electrostatics. PET-MAD's energies favour large dipoles more than r²SCAN's do, so it probably exaggerates differences between layers. The slab's free faces can set its gap. The melt's height is fixed by an assumed volume for each oxide, which the added thickness mostly repeats.", "note": "This is one small glass. Its step scatters from glass to glass by 0.6 to 1.2 V, depending on the layer, so only the mean of many is a prediction. A state's shares are of its weight inside VASP's PAW spheres, and another division would give other shares.", "zero_of_the_shifts": "The blank only adds HfO₂ to HfO₂, which should shift nothing, yet its vacuum step lies 0.26 ± 0.05 V from that of the stack with no layer, for an unknown cause. So the zero of these shifts is unsure by about that much, and those from the blank were mostly more negative than the measured ones.", "threshold_shift_of_all_cells_V": {"mean": -0.349, "standard_error": 0.066, "cells": 128, "mean_from_the_stack_with_no_layer": -0.084}, "r2SCAN": {"vacuum_step_hafnia_less_silica_eV": -1.225, "slab_gap_eV": 2.795, "highest_filled_state_shares": {"O": 0.93, "Si": 0.0, "Hf": 0.06, "Gd": 0.01, "V": 0.0}, "lowest_empty_state_shares": {"O": 0.17, "Si": 0.0, "Hf": 0.06, "Gd": 0.01, "V": 0.77}, "threshold_shift_V": -0.45, "largest_force_left_eV_per_angstrom": 0.084, "dopants": {"Gd": {"effective_coordination_number": 5.88, "oxygen_bond_angstrom": 2.314, "share_of_its_oxygens_on_Si": 0.52, "share_of_its_oxygens_on_Hf": 0.48}, "V": {"effective_coordination_number": 3.88, "oxygen_bond_angstrom": 1.716, "share_of_its_oxygens_on_Si": 0.12, "share_of_its_oxygens_on_Hf": 0.62}}, "Si_O_Si_bridges": 41, "oxygens_on_one_Si": 14, "O_O_bonds": 0}, "structure_from_the_learned_potentials": {"cell_angstrom": [10.5, 10.5, 30.0], "elements": "O O O Si O O O Si Si Si O O O O Si O O O O O O O O O O Si Si O O O Si Si O Si O O Si O O O Si Si Si O Si O O Si O O O O O O O O Si O Si O O Si Si O Si O Si Si O Si O O O Hf O O Hf O O Hf O O O Hf O O Hf Hf Hf O O Hf Hf O O O Hf Hf O O O O O O O Hf O Hf Hf Hf O O O O O O O Hf O O Hf O O Hf O Hf O O O Hf Hf O Hf O O O O O O O O Hf Hf O O O O O Gd Gd Gd O O O O Gd V Gd O O O O O V Gd O", "tags": "1001110110101101100000101001101011100010000010100111001000101100001101112212211111121222211122112122221221111212122211112211211111112121122221211111111111111111111111", "positions_angstrom": [[6.958, 7.059, 14.63], [8.244, 7.063, 5.359], [1.873, 1.411, 7.178], [0.766, 1.856, 12.289], [1.213, 2.91, 13.479], [2.439, 6.364, 10.344], [1.326, 9.439, 7.447], [6.742, 6.188, 10.927], [9.802, 2.647, 9.803], [7.905, 9.722, 8.654], [5.443, 4.078, 13.243], [9.821, 8.393, 6.637], [5.303, 9.705, 12.044], [1.876, 0.74, 12.239], [4.308, 3.884, 6.568], [8.623, 1.682, 10.42], [3.388, 4.045, 10.659], [9.495, 9.501, 8.984], [7.973, 9.884, 5.444], [5.726, 4.216, 5.844], [7.394, 2.097, 5.711], [3.8, 10.243, 7.672], [4.588, 1.786, 12.642], [7.485, 3.846, 7.761], [7.311, 5.904, 9.421], [7.238, 3.66, 6.148], [0.405, 1.994, 6.928], [9.762, 1.362, 12.732], [1.702, 7.106, 14.596], [1.698, 5.361, 7.914], [3.564, 5.598, 11.191], [2.68, 9.256, 8.295], [0.557, 2.579, 10.829], [3.128, 6.497, 14.156], [5.665, 3.043, 10.52], [7.784, 0.582, 7.774], [1.443, 4.853, 6.384], [3.001, 4.612, 5.873], [3.08, 5.756, 12.712], [8.394, 4.509, 5.369], [8.338, 4.94, 8.619], [3.43, 1.327, 7.568], [1.965, 6.646, 8.853], [0.536, 7.417, 8.91], [6.706, 9.289, 11.372], [4.382, 4.26, 8.171], [9.308, 4.174, 9.657], [0.031, 8.687, 8.04], [7.431, 8.528, 7.616], [2.496, 9.661, 9.822], [3.611, 5.358, 15.187], [6.842, 9.835, 9.849], [0.649, 3.451, 6.291], [0.347, 5.81, 5.58], [7.056, 7.737, 11.361], [4.195, 2.248, 6.48], [9.213, 5.822, 5.896], [9.158, 5.789, 7.522], [5.63, 7.799, 15.148], [9.852, 1.128, 6.047], [9.467, 4.058, 14.453], [8.37, 1.236, 11.953], [8.248, 0.815, 6.22], [3.086, 7.684, 8.235], [8.273, 8.459, 6.201], [10.147, 2.132, 8.323], [0.232, 3.188, 14.816], [4.368, 3.381, 9.555], [3.798, 1.894, 9.04], [5.697, 2.906, 12.187], [10.358, 7.57, 18.448], [5.087, 6.061, 10.891], [9.182, 1.05, 22.365], [5.258, 9.886, 23.066], [5.014, 10.004, 20.441], [3.984, 2.744, 24.263], [5.457, 6.207, 22.753], [0.603, 2.324, 20.901], [0.216, 3.835, 18.634], [0.653, 5.822, 19.182], [3.435, 10.467, 18.123], [3.034, 2.489, 19.457], [10.263, 1.713, 15.435], [2.877, 7.769, 24.01], [7.617, 8.321, 17.72], [1.09, 4.42, 22.57], [5.351, 2.673, 22.723], [7.811, 1.007, 23.901], [0.42, 6.416, 22.553], [7.472, 9.758, 19.883], [1.624, 6.06, 17.253], [10.086, 1.825, 19.413], [2.637, 4.422, 23.873], [3.438, 9.724, 24.458], [8.855, 3.827, 22.071], [9.498, 7.999, 21.958], [0.019, 2.618, 22.83], [2.01, 3.301, 17.818], [6.057, 8.155, 23.555], [6.906, 5.994, 24.25], [3.844, 4.327, 22.228], [6.372, 4.392, 22.346], [9.253, 0.258, 17.755], [8.771, 9.528, 23.864], [1.183, 8.364, 23.1], [7.62, 6.406, 16.98], [9.861, 5.706, 20.746], [6.742, 1.082, 20.074], [8.008, 5.074, 20.615], [8.032, 7.628, 23.425], [5.462, 4.375, 18.656], [9.18, 2.676, 24.383], [1.152, 1.398, 17.942], [1.506, 2.752, 24.435], [1.608, 6.178, 24.314], [1.161, 0.761, 22.895], [7.993, 2.461, 16.792], [9.085, 9.113, 18.912], [2.651, 4.934, 19.073], [7.31, 6.644, 21.694], [10.269, 9.857, 22.302], [3.911, 7.797, 22.352], [5.602, 9.386, 15.544], [5.935, 2.993, 17.11], [6.195, 0.064, 24.641], [4.183, 4.19, 20.165], [8.202, 2.416, 19.794], [3.936, 7.809, 18.553], [10.136, 10.317, 20.237], [3.306, 7.788, 20.393], [3.394, 0.619, 20.223], [5.434, 2.11, 15.359], [7.944, 4.32, 23.748], [3.856, 3.478, 16.9], [6.474, 0.945, 22.336], [1.67, 6.715, 20.741], [7.166, 2.179, 12.593], [6.705, 2.759, 24.231], [9.336, 6.053, 23.761], [3.861, 0.947, 22.387], [4.062, 6.035, 24.272], [0.608, 7.363, 16.252], [2.737, 1.143, 24.034], [5.271, 2.459, 20.686], [1.24, 9.308, 16.581], [8.069, 5.575, 18.717], [5.991, 1.174, 18.231], [7.789, 10.226, 12.214], [5.561, 9.271, 17.969], [3.584, 0.33, 11.135], [5.974, 0.454, 14.088], [9.325, 6.592, 15.999], [6.69, 4.706, 16.211], [5.548, 7.175, 16.683], [4.714, 6.154, 20.692], [7.497, 4.934, 14.04], [8.837, 1.149, 16.247], [3.575, 3.178, 14.654], [2.723, 1.03, 15.71], [4.312, 7.62, 14.2], [1.409, 3.606, 15.852], [7.926, 0.332, 15.137], [7.48, 5.232, 11.943], [2.127, 0.22, 17.008], [3.968, 5.822, 17.349], [2.316, 9.561, 20.594]]}, "structure_after_r2SCAN": {"cell_angstrom": [10.5, 10.5, 30.0], "elements": "O O O Si O O O Si Si Si O O O O Si O O O O O O O O O O Si Si O O O Si Si O Si O O Si O O O Si Si Si O Si O O Si O O O O O O O O Si O Si O O Si Si O Si O Si Si O Si O O O Hf O O Hf O O Hf O O O Hf O O Hf Hf Hf O O Hf Hf O O O Hf Hf O O O O O O O Hf O Hf Hf Hf O O O O O O O Hf O O Hf O O Hf O Hf O O O Hf Hf O Hf O O O O O O O O Hf Hf O O O O O Gd Gd Gd O O O O Gd V Gd O O O O O V Gd O", "tags": "1001110110101101100000101001101011100010000010100111001000101100001101112212211111121222211122112122221221111212122211112211211111112121122221211111111111111111111111", "positions_angstrom": [[7.036, 7.03, 14.639], [8.244, 7.063, 5.359], [1.873, 1.411, 7.178], [0.791, 1.818, 12.275], [1.273, 2.857, 13.463], [2.451, 6.336, 10.333], [1.326, 9.439, 7.447], [6.753, 6.161, 10.918], [9.811, 2.645, 9.803], [7.905, 9.722, 8.654], [5.484, 4.063, 13.238], [9.821, 8.393, 6.637], [5.334, 9.658, 12.059], [1.879, 0.681, 12.212], [4.308, 3.884, 6.568], [8.641, 1.667, 10.414], [3.399, 4.026, 10.664], [9.495, 9.501, 8.984], [7.973, 9.884, 5.444], [5.726, 4.216, 5.844], [7.394, 2.097, 5.711], [3.8, 10.243, 7.672], [4.625, 1.776, 12.66], [7.485, 3.846, 7.761], [7.316, 5.915, 9.404], [7.238, 3.66, 6.148], [0.405, 1.994, 6.928], [9.79, 1.334, 12.724], [1.775, 7.076, 14.644], [1.698, 5.361, 7.914], [3.578, 5.582, 11.187], [2.68, 9.256, 8.295], [0.57, 2.568, 10.829], [3.188, 6.457, 14.175], [5.674, 3.012, 10.516], [7.784, 0.582, 7.774], [1.443, 4.853, 6.384], [3.001, 4.612, 5.873], [3.118, 5.761, 12.708], [8.394, 4.509, 5.369], [8.338, 4.94, 8.619], [3.43, 1.327, 7.568], [1.965, 6.646, 8.853], [0.536, 7.417, 8.91], [6.733, 9.256, 11.376], [4.382, 4.26, 8.171], [9.308, 4.172, 9.658], [0.031, 8.687, 8.04], [7.431, 8.528, 7.616], [2.481, 9.65, 9.817], [3.664, 5.297, 15.184], [6.848, 9.819, 9.855], [0.649, 3.451, 6.291], [0.347, 5.81, 5.58], [7.074, 7.704, 11.363], [4.195, 2.248, 6.48], [9.213, 5.822, 5.896], [9.158, 5.789, 7.522], [5.708, 7.748, 15.185], [9.852, 1.128, 6.047], [9.535, 3.968, 14.426], [8.399, 1.212, 11.946], [8.248, 0.815, 6.22], [3.086, 7.684, 8.235], [8.273, 8.459, 6.201], [10.147, 2.132, 8.323], [0.303, 3.113, 14.809], [4.381, 3.373, 9.556], [3.798, 1.894, 9.04], [5.737, 2.889, 12.188], [10.403, 7.472, 18.426], [5.1, 6.034, 10.868], [9.199, 0.968, 22.338], [5.276, 9.804, 23.039], [5.098, 9.956, 20.486], [4.002, 2.662, 24.237], [5.475, 6.125, 22.726], [0.614, 2.239, 20.885], [0.265, 3.73, 18.617], [0.683, 5.719, 19.17], [3.531, 10.412, 18.119], [3.073, 2.403, 19.469], [10.34, 1.627, 15.403], [2.895, 7.687, 23.983], [7.757, 8.244, 17.661], [1.107, 4.338, 22.544], [5.369, 2.591, 22.696], [7.829, 0.925, 23.875], [0.438, 6.334, 22.526], [7.502, 9.697, 19.766], [1.662, 5.963, 17.26], [10.136, 1.764, 19.377], [2.655, 4.34, 23.846], [3.456, 9.642, 24.432], [8.878, 3.749, 22.062], [9.515, 7.924, 21.935], [0.037, 2.536, 22.803], [2.078, 3.215, 17.819], [6.074, 8.073, 23.528], [6.924, 5.912, 24.224], [3.861, 4.245, 22.201], [6.39, 4.31, 22.32], [9.34, 0.178, 17.732], [8.789, 9.446, 23.837], [1.201, 8.282, 23.074], [7.709, 6.33, 16.98], [9.891, 5.612, 20.726], [6.801, 1.02, 20.082], [8.044, 4.994, 20.605], [8.05, 7.546, 23.398], [5.5, 4.284, 18.669], [9.198, 2.594, 24.356], [1.236, 1.314, 17.912], [1.524, 2.67, 24.409], [1.626, 6.096, 24.288], [1.179, 0.679, 22.868], [8.061, 2.387, 16.795], [9.164, 9.042, 18.888], [2.669, 4.83, 19.091], [7.335, 6.555, 21.673], [10.286, 9.775, 22.275], [3.929, 7.715, 22.325], [5.662, 9.327, 15.598], [5.999, 2.939, 17.118], [6.213, -0.018, 24.614], [4.211, 4.092, 20.159], [8.263, 2.337, 19.792], [4.003, 7.738, 18.57], [10.167, 10.237, 20.223], [3.324, 7.684, 20.385], [3.468, 0.534, 20.204], [5.522, 2.078, 15.367], [7.961, 4.238, 23.722], [3.909, 3.378, 16.913], [6.492, 0.863, 22.31], [1.676, 6.637, 20.718], [7.202, 2.158, 12.58], [6.723, 2.677, 24.205], [9.354, 5.971, 23.734], [3.879, 0.865, 22.361], [4.08, 5.953, 24.246], [0.649, 7.268, 16.274], [2.754, 1.061, 24.007], [5.313, 2.376, 20.673], [1.314, 9.203, 16.625], [8.129, 5.501, 18.716], [6.049, 1.15, 18.257], [7.826, 10.197, 12.192], [5.686, 9.196, 18.028], [3.624, 0.317, 11.127], [6.009, 0.389, 14.114], [9.4, 6.442, 15.981], [6.742, 4.644, 16.233], [5.655, 7.104, 16.708], [4.733, 6.058, 20.68], [7.577, 4.905, 14.031], [8.913, 1.07, 16.228], [3.618, 3.106, 14.642], [2.827, 0.894, 15.643], [4.388, 7.564, 14.24], [1.47, 3.519, 15.858], [7.999, 0.237, 15.114], [7.498, 5.173, 11.896], [2.223, 0.128, 16.987], [4.036, 5.753, 17.362], [2.397, 9.476, 20.551]]}, "run_times": ["melt and quench of 2 cells with the learned potential PET-MAD, 64 runs (166 atoms): 2,123 to 7,068 s each on 4 vCPUs (AMD EPYC, Intel Xeon).", "r²SCAN relaxation in VASP, 128 runs (166 atoms): 1,186 to 7,533 s each on 16 vCPUs (AMD EPYC, Intel Xeon).", "HSE06 single point in VASP, 4 runs (166 atoms): 1,596 to 2,105 s each on 16 vCPUs (AMD EPYC)."]}